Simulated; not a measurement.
{"material": "amorphous SiO₂/largely crystalline HfO₂ with an oxide layer of 50% La and 50% W, at 10.9×10¹⁴ cations/cm²", "family": "thinner and thicker dipole layers between amorphous silica and largely crystalline hafnia", "design": {"dopant": "W", "codopant": "La", "share": 50, "cations": 12}, "added_cations_1e14_per_cm2": {"La": 5.44, "W": 5.44}, "method": "Learned potentials made this structure. NEP89 quenched the two films, and PET-MAD relaxed them, and then, with every mass set to 25 u, melted the middle of the stack at 5000 K, held it at 3200 K for 4.5 ps, cooled it to 1400 K in 9 ps and then to 100 K, and relaxed it. r²SCAN at 500 eV (PAW, Γ point, dipole correction) then relaxed it for up to 12 steps, towards 0.12 eV/Å. Atoms tagged 0 stayed where the potentials put them, and those tagged 2 moved as one body. The undoped stacks' and crystalline oxides' values were calculated beforehand in the DFT code, with the same PAW files. A threshold shift is the vacuum step of a blank, which is the same stack with a layer of HfO₂, less this stack's. The blank's layer has as many cations as this one. What HSE06 adds to the blank is taken from a blank with eight. No cell was tested for whether bonds still join the silica to the hafnia.", "check_against_measurements": "At this dose the method failed its check. With La, Al and Y, mean shifts from the blank were 0.37 V off, where predicting no shift gives 0.29, though the three came out in the measured order. From the stack with no layer, which wasn't the check's zero, they were 0.20 V off. The measured values were interpolated or scaled from other doses, and the other elements and quantities are unchecked at this one. Measured with La alone, in other stacks: −55 mV for each 10¹⁴/cm² (Suarez-Segovia et al., IEEE Electron Device Letters), and −0.35 V from a cap of unknown dose (Sato et al., VLSI Symposium 2008). No measured shift was compared for W.", "limits": "There is no silicon channel, gate metal or fixed charge, and the layer was put at the interface by hand. The potentials have no explicit long-range electrostatics. PET-MAD's energies favour large dipoles more than r²SCAN's do, so it probably exaggerates differences between layers. The slab's free faces can set its gap. The melt's height is fixed by an assumed volume for each oxide, which the added thickness mostly repeats.", "note": "This is one small glass. Its step scatters from glass to glass by 0.6 to 1.2 V, depending on the layer, so only the mean of many is a prediction. A state's shares are as the DFT code divides it among the atoms, and another division would give other shares.", "zero_of_the_shifts": "The blank only adds HfO₂ to HfO₂, which should shift nothing, yet its vacuum step lies 0.41 ± 0.05 V from that of the stack with no layer, for an unknown cause. So the zero of these shifts is unsure by about that much, and those from the blank were mostly more negative than the measured ones.", "threshold_shift_of_all_cells_V": {"mean": -0.725, "standard_error": 0.071, "cells": 125, "mean_from_the_stack_with_no_layer": -0.318}, "r2SCAN": {"vacuum_step_hafnia_less_silica_eV": -0.269, "slab_gap_eV": 3.144, "highest_filled_state_shares": {"Si": 0.0, "O": 0.92, "Hf": 0.03, "W": 0.01, "La": 0.04}, "lowest_empty_state_shares": {"Si": 0.0, "O": 0.37, "Hf": 0.06, "W": 0.56, "La": 0.0}, "threshold_shift_V": -1.184, "largest_force_left_eV_per_angstrom": 0.102, "dopants": {"La": {"effective_coordination_number": 6.09, "oxygen_bond_angstrom": 2.446, "share_of_its_oxygens_on_Si": 0.22, "share_of_its_oxygens_on_Hf": 0.41}, "W": {"effective_coordination_number": 4.41, "oxygen_bond_angstrom": 1.823, "share_of_its_oxygens_on_Si": 0.04, "share_of_its_oxygens_on_Hf": 0.38}}, "Si_O_Si_bridges": 44, "oxygens_on_one_Si": 8, "O_O_bonds": 0}, "structure_from_the_learned_potentials": {"cell_angstrom": [10.5, 10.5, 32.0], "elements": "Si O O O O Si O Si O O O O O O O O Si O O O O Si Si O Si Si Si Si O O O O O O O O O Si O O O Si Si O O O Si O Si Si Si Si O O Si O O O O O O O Si Si O O Si Si O Si O O O O O O O Hf O O O O O O Hf Hf Hf Hf Hf Hf Hf O O Hf Hf Hf Hf Hf Hf Hf Hf Hf Hf O O O O O Hf O O O Hf O O Hf O O O O O O O O O O O O O Hf O O Hf O O O O O Hf O O O O O W O O La O O La O O W La O O O O W La O O O O La O W O O O O O O W W O O O O La O O", "tags": "000001100110010111111111100010001000000110111110011101001001010011111110221112121112121112222121111112212212211121221112221222122211222211122112111111111111111111111111111111111111111", "positions_angstrom": [[9.438, 1.567, 7.385], [3.667, 6.087, 7.545], [10.252, 8.343, 5.765], [7.912, 2.169, 7.538], [0.241, 3.894, 8.666], [0.892, 7.214, 11.443], [4.403, 0.41, 17.609], [0.986, 3.529, 7.293], [6.335, 0.138, 7.3], [3.696, 3.931, 11.657], [5.177, 0.779, 11.758], [3.45, 8.221, 9.068], [4.907, 9.695, 5.408], [1.759, 2.321, 10.329], [9.073, 8.654, 8.264], [5.658, 5.702, 16.182], [2.407, 2.903, 11.71], [9.264, 2.241, 12.661], [0.973, 5.807, 10.582], [3.581, 9.558, 12.967], [2.415, 7.754, 11.535], [6.139, 6.975, 10.759], [9.015, 0.853, 11.894], [0.325, 7.108, 12.962], [10.298, 5.042, 9.729], [6.342, 1.71, 7.655], [2.511, 9.424, 8.478], [1.383, 8.343, 5.968], [5.37, 6.72, 18.978], [2.467, 2.821, 7.416], [5.47, 8.047, 7.348], [5.261, 2.635, 6.839], [9.142, 9.515, 15.859], [9.355, 0.16, 6.605], [1.267, 4.969, 6.619], [10.402, 2.577, 6.529], [9.43, 6.233, 9.005], [3.481, 10.419, 5.82], [10.253, 1.352, 8.779], [1.827, 10.315, 9.607], [5.462, 6.455, 9.388], [2.72, 5.62, 6.298], [3.796, 8.056, 12.358], [9.491, 4.225, 10.904], [5.906, 1.79, 9.26], [6.083, 5.641, 11.679], [5.272, 4.291, 12.164], [7.583, 8.795, 6.02], [6.082, 9.27, 6.484], [6.224, 1.656, 10.847], [4.056, 0.616, 12.94], [9.057, 7.699, 9.581], [2.229, 6.995, 5.534], [10.406, 0.518, 11.165], [9.071, 9.065, 6.676], [2.196, 9.582, 5.25], [1.906, 5.712, 14.549], [1.453, 8.596, 7.574], [3.56, 4.339, 5.632], [7.622, 7.595, 10.405], [3.37, 10.364, 7.46], [10.268, 8.099, 10.614], [4.518, 7.212, 8.357], [3.714, 2.834, 6.319], [4.037, 7.041, 13.567], [1.103, 3.541, 12.5], [0.801, 6.913, 14.535], [9.929, 3.695, 12.373], [4.303, 0.9, 14.504], [0.822, 1.032, 9.94], [6.212, 3.109, 11.566], [3.457, 1.497, 5.389], [0.208, 9.798, 24.724], [3.712, 2.024, 24.932], [9.1, 7.695, 19.311], [7.231, 6.148, 21.0], [1.743, 1.853, 19.091], [7.211, 0.552, 26.313], [5.407, 3.418, 23.189], [7.207, 9.798, 24.726], [1.253, 4.136, 17.548], [3.778, 3.422, 21.137], [0.329, 3.46, 20.99], [5.459, 6.959, 26.744], [5.327, 2.121, 21.615], [3.71, 0.55, 26.311], [8.884, 7.321, 21.206], [7.168, 9.932, 22.608], [3.975, 5.61, 14.989], [1.959, 8.389, 25.208], [8.96, 3.142, 25.228], [8.958, 4.516, 26.697], [1.961, 1.702, 26.748], [5.586, 7.403, 21.029], [5.46, 8.389, 25.208], [0.113, 4.705, 22.569], [0.106, 9.853, 22.66], [5.739, 10.348, 18.967], [3.612, 4.732, 22.676], [1.971, 2.288, 21.194], [3.83, 9.673, 22.422], [7.209, 5.809, 26.323], [3.709, 5.809, 26.322], [5.455, 8.483, 22.981], [8.959, 6.958, 26.743], [5.458, 9.763, 26.675], [8.965, 5.88, 22.771], [1.957, 4.516, 26.697], [5.461, 3.141, 25.229], [2.601, 5.4, 19.829], [5.212, 5.866, 22.37], [5.516, 0.57, 22.906], [0.209, 5.808, 26.321], [9.574, 1.158, 18.534], [3.708, 4.549, 24.743], [0.21, 0.552, 26.311], [8.799, 0.524, 22.467], [1.105, 9.947, 17.678], [6.752, 0.126, 15.026], [0.208, 4.55, 24.742], [5.459, 4.517, 26.697], [7.21, 4.551, 24.742], [2.001, 9.159, 23.131], [0.21, 2.027, 24.933], [8.962, 9.761, 26.676], [1.958, 6.958, 26.742], [3.266, 7.704, 21.281], [3.71, 7.272, 24.926], [0.208, 7.272, 24.925], [8.96, 8.388, 25.208], [0.7, 0.821, 21.52], [8.945, 3.404, 23.038], [1.961, 3.141, 25.228], [8.96, 1.701, 26.75], [7.209, 7.272, 24.925], [7.212, 2.027, 24.934], [3.492, 0.914, 21.46], [10.001, 2.167, 16.432], [7.187, 4.774, 22.573], [5.462, 1.701, 26.75], [1.961, 9.764, 26.677], [4.077, 3.567, 18.146], [8.94, 8.573, 23.044], [3.705, 9.797, 24.723], [8.35, 2.419, 17.389], [4.826, 9.319, 20.422], [10.047, 6.408, 15.457], [10.073, 7.877, 17.453], [5.316, 4.449, 13.773], [1.902, 1.486, 16.275], [3.091, 9.679, 15.928], [1.94, 5.841, 22.452], [7.704, 0.972, 10.962], [6.022, 7.247, 17.38], [1.084, 3.58, 15.159], [7.528, 3.289, 16.022], [0.081, 5.981, 20.833], [3.179, 6.082, 16.992], [7.746, 6.822, 16.926], [0.816, 1.185, 17.728], [8.905, 2.141, 20.836], [8.786, 10.166, 12.978], [2.813, 1.603, 12.572], [1.558, 7.539, 18.985], [1.41, 8.242, 15.225], [7.797, 5.564, 14.892], [5.15, 8.082, 11.426], [2.802, 4.787, 18.147], [9.538, 4.515, 13.669], [7.251, 8.662, 21.061], [8.471, 3.617, 18.623], [6.946, 1.347, 17.777], [1.95, 3.273, 23.074], [0.431, 8.393, 21.273], [1.627, 7.07, 20.676], [7.993, 9.531, 14.532], [3.359, 3.751, 15.44], [6.581, 0.927, 20.477], [7.356, 7.902, 14.225], [6.665, 8.879, 18.041], [5.05, 2.299, 16.218], [4.816, 8.129, 16.348], [6.933, 3.38, 21.188]]}, "structure_after_r2SCAN": {"cell_angstrom": [10.5, 10.5, 32.0], "elements": "Si O O O O Si O Si O O O O O O O O Si O O O O Si Si O Si Si Si Si O O O O O O O O O Si O O O Si Si O O O Si O Si Si Si Si O O Si O O O O O O O Si Si O O Si Si O Si O O O O O O O Hf O O O O O O Hf Hf Hf Hf Hf Hf Hf O O Hf Hf Hf Hf Hf Hf Hf Hf Hf Hf O O O O O Hf O O O Hf O O Hf O O O O O O O O O O O O O Hf O O Hf O O O O O Hf O O O O O W O O La O O La O O W La O O O O W La O O O O La O W O O O O O O W W O O O O La O O", "tags": "000001100110010111111111100010001000000110111110011101001001010011111110221112121112121112222121111112212212211121221112221222122211222211122112111111111111111111111111111111111111111", "positions_angstrom": [[9.438, 1.567, 7.385], [3.667, 6.087, 7.545], [10.252, 8.343, 5.765], [7.912, 2.169, 7.538], [0.241, 3.894, 8.666], [0.929, 7.228, 11.389], [4.478, 0.431, 17.518], [0.986, 3.529, 7.293], [6.335, 0.138, 7.3], [3.744, 3.948, 11.59], [5.281, 0.756, 11.751], [3.45, 8.221, 9.068], [4.907, 9.695, 5.408], [1.8, 2.348, 10.264], [9.073, 8.654, 8.264], [5.705, 5.731, 16.04], [2.463, 2.91, 11.652], [9.285, 2.268, 12.646], [1.02, 5.828, 10.514], [3.619, 9.558, 12.893], [2.442, 7.774, 11.476], [6.168, 6.981, 10.722], [9.057, 0.885, 11.873], [0.342, 7.1, 12.887], [10.316, 5.055, 9.721], [6.342, 1.71, 7.655], [2.511, 9.424, 8.478], [1.383, 8.343, 5.968], [5.332, 6.764, 18.791], [2.467, 2.821, 7.416], [5.47, 8.047, 7.348], [5.261, 2.635, 6.839], [9.233, 9.673, 15.813], [9.355, 0.16, 6.605], [1.267, 4.969, 6.619], [10.402, 2.577, 6.529], [9.43, 6.233, 9.005], [3.481, 10.419, 5.82], [10.253, 1.352, 8.779], [1.839, 10.326, 9.595], [5.486, 6.447, 9.356], [2.72, 5.62, 6.298], [3.83, 8.06, 12.29], [9.53, 4.254, 10.911], [5.904, 1.773, 9.248], [6.138, 5.646, 11.632], [5.319, 4.293, 12.112], [7.583, 8.795, 6.02], [6.082, 9.27, 6.484], [6.282, 1.653, 10.824], [4.114, 0.606, 12.89], [9.078, 7.702, 9.576], [2.229, 6.995, 5.534], [10.462, 0.556, 11.17], [9.071, 9.065, 6.676], [2.196, 9.582, 5.25], [1.936, 5.748, 14.49], [1.453, 8.596, 7.574], [3.56, 4.339, 5.632], [7.648, 7.611, 10.391], [3.37, 10.364, 7.46], [10.305, 8.119, 10.569], [4.518, 7.212, 8.357], [3.714, 2.834, 6.319], [4.085, 7.006, 13.45], [1.159, 3.524, 12.454], [0.827, 6.942, 14.461], [9.99, 3.702, 12.368], [4.338, 0.89, 14.447], [0.849, 1.056, 9.927], [6.261, 3.117, 11.508], [3.457, 1.497, 5.389], [0.044, 9.771, 24.539], [3.548, 1.998, 24.747], [9.011, 7.693, 19.174], [7.077, 6.114, 20.834], [1.751, 1.832, 18.95], [7.047, 0.525, 26.128], [5.242, 3.39, 23.004], [7.043, 9.771, 24.54], [1.357, 4.204, 17.53], [3.629, 3.338, 20.973], [0.206, 3.421, 20.818], [5.295, 6.932, 26.558], [5.172, 2.059, 21.49], [3.546, 0.524, 26.126], [8.731, 7.278, 21.042], [6.995, 9.93, 22.393], [4.001, 5.617, 14.916], [1.795, 8.362, 25.023], [8.796, 3.116, 25.043], [8.794, 4.49, 26.512], [1.796, 1.675, 26.563], [5.438, 7.386, 20.866], [5.295, 8.362, 25.023], [-0.024, 4.659, 22.394], [-0.06, 9.816, 22.492], [5.777, 10.308, 18.872], [3.464, 4.695, 22.472], [1.824, 2.229, 21.044], [3.662, 9.629, 22.278], [7.044, 5.782, 26.138], [3.544, 5.782, 26.137], [5.327, 8.46, 22.79], [8.794, 6.931, 26.558], [5.294, 9.736, 26.49], [8.824, 5.827, 22.577], [1.793, 4.49, 26.512], [5.296, 3.114, 25.044], [2.719, 5.452, 19.837], [5.056, 5.831, 22.191], [5.338, 0.548, 22.803], [0.045, 5.781, 26.136], [9.562, 1.148, 18.43], [3.543, 4.522, 24.558], [0.046, 0.525, 26.126], [8.661, 0.488, 22.392], [1.128, 9.914, 17.612], [6.854, 0.387, 15.047], [0.044, 4.523, 24.557], [5.295, 4.49, 26.512], [7.046, 4.524, 24.557], [1.829, 9.134, 22.973], [0.045, 2.0, 24.748], [8.798, 9.734, 26.491], [1.794, 6.931, 26.556], [3.136, 7.75, 21.167], [3.545, 7.246, 24.741], [0.044, 7.245, 24.74], [8.795, 8.361, 25.023], [0.521, 0.782, 21.335], [8.797, 3.367, 22.85], [1.797, 3.114, 25.043], [8.796, 1.674, 26.565], [7.045, 7.245, 24.74], [7.047, 2.0, 24.749], [3.335, 0.849, 21.322], [10.03, 2.232, 16.375], [7.028, 4.729, 22.378], [5.298, 1.674, 26.565], [1.796, 9.737, 26.492], [4.156, 3.651, 18.046], [8.79, 8.526, 22.835], [3.54, 9.77, 24.538], [8.379, 2.491, 17.327], [4.723, 9.298, 20.211], [10.065, 6.457, 15.373], [10.035, 7.894, 17.362], [5.382, 4.438, 13.709], [1.883, 1.458, 16.167], [3.097, 9.7, 15.872], [1.798, 5.84, 22.31], [7.777, 1.003, 10.894], [6.047, 7.282, 17.223], [1.133, 3.626, 15.155], [7.542, 3.344, 15.954], [-0.015, 5.939, 20.666], [3.244, 6.123, 16.892], [7.779, 6.808, 16.818], [0.795, 1.15, 17.626], [8.784, 2.076, 20.741], [8.797, 10.202, 12.946], [2.892, 1.588, 12.457], [1.482, 7.396, 18.828], [1.435, 8.289, 15.095], [7.818, 5.612, 14.787], [5.18, 8.099, 11.353], [2.894, 4.877, 18.119], [9.618, 4.526, 13.661], [7.112, 8.619, 20.851], [8.574, 3.714, 18.519], [6.971, 1.468, 17.855], [1.795, 3.25, 22.897], [0.323, 8.376, 21.087], [1.509, 7.038, 20.56], [8.015, 9.695, 14.551], [3.413, 3.753, 15.308], [6.538, 0.784, 20.512], [7.335, 8.076, 14.318], [6.713, 8.92, 17.828], [5.13, 2.315, 16.15], [4.84, 8.149, 16.179], [6.769, 3.325, 21.011]]}, "run_times": ["melt and quench of 2 cells with the learned potential PET-MAD, 64 runs (183 atoms): 2,870 to 6,989 s each on 4 vCPUs (AMD EPYC, Intel Xeon).", "r²SCAN relaxation, 127 runs (183 atoms): 169 to 1,057 s each on 16 vCPUs (AMD EPYC, Intel Xeon).", "HSE06 single point, 3 runs (183 atoms): 567 to 1,254 s each on 16 vCPUs (AMD EPYC, Intel Xeon)."]}